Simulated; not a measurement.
{"formula": "Rb3Pb2USe6", "space_group": "C2/m", "property": "Bader charges", "method": {"name": "r²SCAN+rVV10, with Bader's analysis of the density", "program": "our DFT code", "known_error": "In our tests on over 100 crystals, our DFT code's and VASP's mean charges of an element differed by 0.01 e in the median, and by about 0.3 e at most, in perchlorates, where our DFT code's match a calculation with all the electrons."}, "notes": ["A Bader charge is not an oxidation state: in a salt it's usually smaller, and in an alloy it also counts how the atoms share the space.", "Our own script averages the atoms' charges, and gives any maximum of the density on a bond between two like atoms of a non-metal or metalloid to those atoms.", "The values leave out spin–orbit coupling.", "The remaining notes are on the crystal's structure and ground state.", "A partly filled 5f shell has several states in r²SCAN, and a calculation can end in one that is up to 0.1 eV per atom above the lowest, with another gap and another ranking of the magnetic orders.", "The ground state's moments on uranium are the spins alone, without the orbital moments that spin–orbit coupling brings. The real moments on uranium, and their order, may be quite different, or they may vanish.", "r²SCAN puts the filled 5f levels of uranium too high and the empty ones too low, so the real gap may be much wider than r²SCAN's.", "With spin–orbit coupling a gap in r²SCAN+rVV10 is usually too narrow, so it needn't be nearer the real one than the gap without.", "r²SCAN+rVV10 can choose the wrong magnetic order, or give one to a crystal that really has none."], "caution": "The crystal's structure or ground state is in some doubt; see the notes after the results.", "values": {"mean_charges_e": {"Rb": 0.79, "Pb": 0.97, "U": 2.02, "Se": -1.05}, "mean_basin_volumes_Å3": {"Rb": 28.9, "Pb": 26.5, "U": 20.1, "Se": 37.6}}, "structure": {"cell": {"a": 7.588, "b": 13.09, "c": 8.156, "beta": 107.89}, "sites": [["Rb", "2a", 0, 0, 0], ["Rb", "4g", 0, 0.3223, 0], ["Pb", "4h", 0, 0.1648, 0.5], ["U", "2d", 0, 0.5, 0.5], ["Se", "4i", 0.2664, 0, 0.705], ["Se", "8j", 0.2184, 0.3477, 0.7002]], "relaxed_in": "r²SCAN+rVV10", "starting_structure": "a calculated one from the Alexandria database"}, "ground_state": {"method": "r²SCAN+rVV10", "program": "our DFT code", "energy_above_hull_meV_per_atom": 0, "magnetic_order": "antiferromagnetic"}, "notes_on_the_results": {"notes": ["The remaining notes are on the crystal's structure and ground state.", "The spins lie 7.6 Å or more apart and hardly couple, so they would be paramagnetic at all but the lowest temperatures.", "The ground state's band edges weren't searched for again with spin–orbit coupling, so its gap with that may be too wide."]}, "run_times": {"this_property": ["Our DFT code, r²SCAN+rVV10 single point with Bader charges (24 atoms, 64 k-points, spin-polarised): 1.9 min on 16 vCPUs (AMD EPYC)."]}}